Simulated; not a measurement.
{"formula": "Sr6Te5Se", "space_group": "C2/m", "property": "relaxed structure and formation energy", "method": {"name": "r²SCAN+rVV10", "program": "dft"}, "notes": ["A learned potential took the relaxation's first steps, and DFT finished it. No distortion of lower symmetry was looked for, except any that an order of spins or orbitals brings, so the crystal may be unstable against one.", "The values with spin–orbit coupling rest on a further run, with no atom moved. All the others leave it out.", "The hull is built from a list of measured and predicted phases of these elements, in the same method. Most of those were relaxed by a learned potential and then loosely by DFT, which in a few left the potential's cell as it was.", "A label such as Sr1 counts that element's sites, in the structure's order.", "The formation energy is relative to fcc Sr (ferromagnetic in r²SCAN+rVV10, unlike the real metal; the moments lower that metal by about 8 meV per Sr atom), trigonal Te and trigonal Se.", "Our list of phases has no other structure of this formula, so none was compared.", "The gap in r²SCAN+rVV10 is typically 20 to 30% too narrow, by our tests.", "With spin–orbit coupling a gap in r²SCAN+rVV10 is usually too narrow, so it needn't be nearer the real one than the gap without."], "values": {"formation_energy_eV_per_atom": -2.087, "energy_above_hull_meV_per_atom": 11, "cohesive_energy_eV_per_atom": 4.33, "band_gap_eV": 2.12, "gap_is_direct": false, "least_direct_gap_eV": 2.67, "density_g_per_cm3": 4.79, "volume_Å3_per_atom": 35.9, "magnetic_order": "none", "formation_energy_with_spin_orbit_eV_per_atom": -2.08, "band_gap_with_spin_orbit_eV": 1.86, "least_direct_gap_with_spin_orbit_eV": 2.49, "dimensions_of_bonding": 3, "is_polar": false, "nearest_neighbours_Å": {"Sr–Se": 3.2, "Sr–Te": 3.29}, "neighbours": {"Sr1": "1 Se at 3.21 Å and 5 Te (4 at 3.31 and 1 at 3.39 Å) [SrSeTe₅ octahedron]", "Sr2": "1 Se at 3.20 Å and 5 Te (2 at 3.29, 2 at 3.31 and 1 at 3.37 Å) [SrSeTe₅ octahedron]", "Te1": "6 Sr (4 at 3.29 and 2 at 3.39 Å)", "Te2": "6 Sr (2 at 3.29, 2 at 3.31 and 2 at 3.37 Å)", "Te3": "6 Sr at 3.31 Å", "Se": "6 Sr (4 at 3.20 and 2 at 3.21 Å)"}, "lowest_mixture_of_other_formulas": [{"formula": "SrTe", "space_group": "Fm-3m", "share_of_atoms": 0.833, "formation_energy_eV_per_atom": -2.04, "structure_is_from": "the Materials Project"}, {"formula": "SrSe", "space_group": "Fm-3m", "share_of_atoms": 0.167, "formation_energy_eV_per_atom": -2.388, "structure_is_from": "the Materials Project"}], "energy_above_that_mixture_meV_per_atom": 11}, "structure": {"cell": {"a": 8.083, "b": 13.996, "c": 8.078, "beta": 109.49}, "sites": [["Sr", "4i", 0.259, 0, 0.7451], ["Sr", "8j", 0.2429, 0.3385, 0.7443], ["Te", "2a", 0, 0, 0], ["Te", "4g", 0, 0.3309, 0], ["Te", "4h", 0, 0.1664, 0.5], ["Se", "2d", 0, 0.5, 0.5]], "relaxed_in": "r²SCAN+rVV10", "before_relaxation": {"source": "a calculated one from the Alexandria database", "space_group": "C2/m", "cell": {"a": 8.148, "b": 14.11, "c": 8.143, "beta": 109.49}, "sites": [["Sr", "4i", 0.2587, 0, 0.7451], ["Sr", "8j", 0.243, 0.3385, 0.7446], ["Te", "2a", 0, 0, 0], ["Te", "4g", 0, 0.331, 0], ["Te", "4h", 0, 0.1665, 0.5], ["Se", "2d", 0, 0.5, 0.5]]}}, "notes_on_the_results": {"notes": ["Through its 5 Te and 1 Se, each Sr shares edges with 12 Sr, and corners with 6 Sr (Sr–Se/Te–Sr 176 to 180°).", "The relaxed crystal is itself among the listed phases, one from Alexandria.", "No moments survive from a start with parallel spins.", "The band gap is indirect, from Γ to the zone-boundary point k = (0.5, 0.5, −0.5). The least direct gap lies at a point near k = (0, 0.82, 0). Here k is in the reciprocal axes of the conventional cell."], "on_the_method": {"known_error": "On compounds with a large volume per atom in our tests, it missed measured formation enthalpies by 0.06 eV per atom and volumes by 1.7% on average. Its competing phases and elements may have used any of our builds. Put on one zero, their energies agreed within 0.13 meV per atom in nine of ten, but about one magnetic run in fifty ended in another state."}}, "run_times": {"relaxation_and_ground_state": ["The learned potential PET-MAD, first guess at the structure, which DFT may not use (12 atoms): 27 s on 4 vCPUs (Intel Xeon).", "r²SCAN+rVV10 single point, 2 runs (12 atoms): 10 s (20 k-points) and 16 s (3×3×3 k-mesh, spin-polarised) on 4 vCPUs.", "r²SCAN+rVV10 relaxation, 2 runs (12 atoms): 9 s (3×3×3 k-mesh, 5 steps) and 11 s (96 k-points, 2 steps) on 16 vCPUs (AMD EPYC).", "r²SCAN+rVV10 single point with band energies, 2 runs (12 atoms, 3×3×3 k-mesh): 13 s (bands at 75 k-points) and 13 s (bands at 72 k-points) on 16 vCPUs (AMD EPYC).", "r²SCAN+rVV10 single point with band energies (12 atoms, 3×3×3 k-mesh, bands at 17 k-points): 17 s on 4 vCPUs (AMD EPYC).", "r²SCAN+rVV10+SOC single point with band energies, 2 runs (12 atoms, 20 k-points): 16 s (bands at 12 k-points) and 18 s (with a search for the band edges over many further k-points) on 16 vCPUs (AMD EPYC).", "Together these used 26 vCPU-minutes."]}}